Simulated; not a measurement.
{"formula": "CuPdSe4", "space_group": "P2/c", "property": "orbital make-up of the electronic states", "method": {"name": "r²SCAN, with Löwdin's projections of the states", "program": "our DFT code", "known_error": "In our tests on 61 crystals, our DFT code and VASP agreed within 0.05 eV on a centre and 1 point on a share nine times in ten, but another choice of orbitals often changes a share by 10 to 60% of itself, and typically moves a centre by 0.1 eV, or by 0.3 for an early metal's d and 0.7 for a metal's p."}, "notes": ["Our DFT code projects the states on free atoms' orbitals, made orthogonal by Löwdin's method, and our own script averages over energy, so counts and shares are approximate.", "A shell's centre is the mean energy of the middle 80% of its filled states, over all its element's atoms, and its marks are the means around their 10% and 90% points. Its count includes its share of the bonds, so a formally empty shell has one too.", "Energies are from the Fermi level, and states are counted down to −12 eV, or −17 for Se 4p. A shell may have gaps between its marks, so its centre is a mean and needn't be a level. Weight in a distant band can pull a mark far out, and the centre too.", "Densities of states are of both spins, and are converged to about 5%, except beside narrow peaks and in dips. Those at the Fermi level are averaged over about 0.1 eV, so beside a steep edge they take in its tail.", "The rest of the states lies in shells that aren't named, such as most elements' outer s, or in no orbital, as between the atoms. Most metals' empty p shells aren't projected on, so their neighbours' counts and shares take in part of that weight.", "These states are calculated without spin–orbit coupling, which would split Se 4p."], "values": {"filled_shells": {"Cu 3d": {"electrons_per_atom": 9.6, "centre_eV": -2.56, "lower_mark_eV": -3.9, "upper_mark_eV": -1.3}, "Pd 4d": {"electrons_per_atom": 8.9, "centre_eV": -2.9, "lower_mark_eV": -5.0, "upper_mark_eV": -1.3}, "Se 4p": {"electrons_per_atom": 4.3, "centre_eV": -3.41, "lower_mark_eV": -6.1, "upper_mark_eV": -0.7}}, "states_at_the_fermi_level_per_eV_per_atom": 0.66, "mean_states_per_eV_per_atom_in_ranges_from_the_fermi_level": {"−1.5 to 0 eV": 0.67, "−0.3 to 0 eV": 0.64, "0 to 0.3 eV": 0.45, "0 to 1.5 eV": 0.25}, "shares_at_the_fermi_level_percent": {"Se 4p": 67, "Cu 3d": 17, "Pd 4d": 12, "the rest": 5}, "states_at_the_fermi_level_per_eV_per_atom_of_its_element": {"Cu 3d": 0.66, "Pd 4d": 0.46, "Se 4p": 0.65}}, "structure": {"cell": {"a": 7.941, "b": 4.016, "c": 9.182, "beta": 122.71}, "sites": [["Cu", "2e", 0, 0.0332, 0.25], ["Pd", "2b", 0.5, 0.5, 0], ["Se", "4g", 0.1981, 0.4101, 0.7107], ["Se", "4g", 0.2915, 0.0958, 0.5368]], "relaxed_in": "r²SCAN", "starting_structure": "a calculated one from the Alexandria database"}, "ground_state": {"method": "r²SCAN", "program": "our DFT code", "energy_above_hull_meV_per_atom": 50, "magnetic_order": "none"}, "notes_on_the_results": {"notes": ["Within 1.5 eV of the Fermi level the density of states, per eV and atom and averaged over about 0.1 eV, is highest (0.82) at the lower end of that range. Within 1.5 eV of the Fermi level it is lowest (0.004) at +0.75 eV."]}, "run_times": {"this_property": ["Our DFT code, r²SCAN single point with density of states (12 atoms, 225 k-points, 1,296-point k-mesh for the density of states): 59 s on 16 vCPUs (AMD EPYC)."]}}